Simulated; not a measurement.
{"formula": "AlAs", "space_group": "F-43m", "property": "sound speeds, the Debye temperature, and rough estimates of the thermal conductivity", "method": {"name": "Christoffel's equation for sound, starting from the crystal as relaxed in SCAN", "program": "VASP 6.6.1", "run_in": "SCAN", "by_quantity": ["Debye temperature, longitudinal speed of sound, transverse speed of sound: SCAN, from the elastic constants"], "in_general": "The elastic constants, from strained cells in the ground state's own method, give the speeds and the Debye temperature. Cahill's model gives the conductivity of a glass, and Slack's formula a rough one for the crystal, with no scattering calculated and the anharmonicity guessed from Poisson's ratio. In our test on 51 measured crystals, with r²SCAN's elastic constants, Slack's was typically off by a factor of 2.6, either way. The ground state's own program gives the stresses. Our own scripts fit the elastic constants to them, and apply the published formulas."}, "structure": {"cell": {"a": 5.67}, "sites": [["Al", "4a", 0, 0, 0], ["As", "4c", 0.25, 0.25, 0.25]], "relaxed_in": "SCAN", "starting_structure": "a measured one from the Crystallography Open Database"}, "values": {"longitudinal_sound_speed_of_a_polycrystal_in_km/s": 6.06, "shear_sound_speed_of_a_polycrystal_in_km/s": 3.49, "Debye_mean_of_the_sound_speeds_in_km/s": 3.84, "highest_sound_speed_in_any_direction_in_km/s": 6.43, "lowest_sound_speed_in_any_direction_in_km/s": 2.89, "acoustic_impedance_of_a_polycrystal_in_MRayl": 22.5, "Debye_temperature_from_the_elastic_constants_in_K": 403, "least_lattice_thermal_conductivity_at_300_K_by_Cahill's_model_in_W/(m_K)": 0.81, "lattice_thermal_conductivity_at_300_K_by_Slack's_formula_in_W/(m_K)": 27.9}, "notes_on_the_results": {"notes": ["Sound, from the elastic constants by VASP's SCAN: in a polycrystal 6.06 km/s lengthwise and 3.49 in shear, from a bulk modulus of 76.1 GPa, a shear modulus of 45.1 GPa and a density of 3.71 g/cm³. Its acoustic impedance is 22.5 MRayl.", "The three waves' speeds in km/s are 5.62, 3.96 and 3.96 along a. Over all directions they range from 2.89 to 6.43.", "Debye temperature: 403 K, from a mean speed of 3.84 km/s, which is over the single crystal's directions and weights the slowest waves most.", "Cahill's model gives 0.81 W/(m K) at 300 K for the conductivity that its lattice would have as a glass, which is roughly the least that it could have.", "Slack's formula gives 28 W/(m K) at 300 K, for 2 atoms in the primitive cell and a Grüneisen parameter of 1.51, which is only guessed from Poisson's ratio, 0.25. No scattering of phonons was calculated."]}, "run_times": {"this_calculation": ["The learned potential PET-OMat, finite-difference Hessian to precondition DFT's relaxation, 2 runs (2 atoms): 10 to 12 s each on 4 vCPUs (AMD EPYC).", "VASP, SCAN relaxation in a fixed cell for the elastic constants, 2 runs (2 atoms, 7×7×7 k-mesh, 2 steps): 39 to 41 s each on 4 vCPUs (AMD EPYC).", "Together these used 6.8 vCPU-minutes."]}}